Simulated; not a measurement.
{"formula": "Eu4LuSn3S12", "space_group": "Pmc2_1", "property": "magnetic ground state among collinear orders", "method": {"name": "r²SCAN", "program": "dft", "known_error": "On compounds whose moments are Eu's in our tests, it told rightly whether a magnet has a net moment or is an antiferromagnet in 40 of 65, gave a net moment to 25 of the 51 antiferromagnets, and gave moments to all 6 that have no magnetic order. Its competing phases and elements may have used any of our builds. Put on one zero, their energies agreed within 0.13 meV per atom in nine of ten, but about one magnetic run in fifty ended in another state."}, "notes": ["The moments are spins alone, and a site's is that within a sphere whose radius is about 0.4 of its atom's shortest bond.", "A label such as Eu1 counts that element's sites, in the structure's order.", "The values with spin–orbit coupling rest on a further run, with no atom moved and the spins started along c. All the others leave it out.", "The polarisation is averaged over about 0.1 eV.", "r²SCAN can make the volume of a compound of divalent Eu 5% too small.", "r²SCAN can choose the wrong magnetic order in a metal."], "caution": "Some of these results are doubtful; see the notes after them.", "structure": {"cell": {"a": 3.929, "b": 20.179, "c": 11.44}, "sites": [["Eu", "2a", 0, 0.086, 0], ["Eu", "2a", 0, 0.2581, 0.2242], ["Eu", "2a", 0, 0.3787, 0.5895], ["Eu", "2a", 0, 0.4139, 0.9647], ["Lu", "2a", 0, 0.103, 0.6391], ["Sn", "2b", 0.5, 0.0868, 0.3323], ["Sn", "2b", 0.5, 0.2471, 0.8139], ["Sn", "2b", 0.5, 0.4225, 0.3028], ["S", "2a", 0, 0.0135, 0.2603], ["S", "2a", 0, 0.1569, 0.4162], ["S", "2a", 0, 0.238, 0.662], ["S", "2a", 0, 0.2462, 0.9608], ["S", "2a", 0, 0.4884, 0.239], ["S", "2b", 0.5, 0.0288, 0.5302], ["S", "2b", 0.5, 0.1205, 0.8061], ["S", "2b", 0.5, 0.1553, 0.1504], ["S", "2b", 0.5, 0.317, 0.4107], ["S", "2b", 0.5, 0.3517, 0.1224], ["S", "2b", 0.5, 0.3704, 0.7844], ["S", "2b", 0.5, 0.4776, 0.4999]], "relaxed_in": "r²SCAN", "starting_structure": "a calculated one from the Materials Project"}, "values": {"magnetic_order": "ferrimagnetic", "kind_of_order_is_decided_in_this_method": false, "net_moment_μB_per_formula_unit": 13.51, "magnetisation_T": 0.35, "site_moments_μB": {"Eu1": 6.71, "Eu2": 6.65, "Eu3": -6.66, "Eu4": 6.64, "S8": -0.05, "S10": -0.05}, "spin_polarisation_at_fermi_level_percent": 42, "with_spin_orbit": {"sizes_of_spin_moments_μB": {"Eu": 6.63}, "net_spin_moment_μB_per_formula_unit": 13.46}, "without_it_on_the_same_k_points": {"sizes_of_spin_moments_μB": {"Eu": 6.66}, "net_spin_moment_μB_per_formula_unit": 13.49}, "list_of_orders": [{"order": "spins opposed in none of the Eu1–Eu2 pairs at 4.32 Å, all of the Eu3–Eu4 pairs at 4.35 Å, all at 4.42 Å, all at 5.86 Å, all at 5.91 Å, all of the Eu2–Eu3 pairs at 6.23 Å and all of the Eu1–Eu1 pairs at 6.69 Å", "energy_meV_per_magnetic_atom": -1.7}, {"order": "the ground state's order (spins opposed in none of the Eu1–Eu2 pairs at 4.32 Å, all of the Eu3–Eu4 pairs at 4.35 Å, all at 4.42 Å, all at 5.86 Å, all at 5.91 Å, all of the Eu2–Eu3 pairs at 6.23 Å and none of the Eu1–Eu1 pairs at 6.69 Å)", "energy_meV_per_magnetic_atom": -1.6}, {"order": "spins opposed in none of the Eu1–Eu2 pairs at 4.32 Å, all of the Eu3–Eu4 pairs at 4.35 Å, none at 4.42 Å, all at 5.86 Å, none at 5.91 Å, all of the Eu2–Eu3 pairs at 6.23 Å and all of the Eu1–Eu1 pairs at 6.69 Å", "energy_meV_per_magnetic_atom": -1.4}, {"order": "spins opposed in all of the Eu1–Eu2 pairs at 4.32 Å, none of the Eu3–Eu4 pairs at 4.35 Å, none at 4.42 Å, none at 5.86 Å, none at 5.91 Å, none of the Eu2–Eu3 pairs at 6.23 Å and none of the Eu1–Eu1 pairs at 6.69 Å", "energy_meV_per_magnetic_atom": 0}]}, "ground_state": {"method": "r²SCAN", "program": "dft", "energy_above_hull_meV_per_atom": 0}, "notes_on_the_results": {"notes": ["By their coarse meshes of k-points, the list's energies can be several meV off.", "The magnetic order is undecided, since the lowest states are too close to rank with confidence. One of them has a net moment of 20.2 μB per formula unit, and the values are for another. Spins are parallel out to 4.32 Å, and opposed in all of the Eu3–Eu4 pairs at 4.35 Å and in all at 4.42 Å. The pairs that S bridges at over 140° are Eu–S–Eu at 5.84 to 6.69 Å (159 to 171°), all parallel; and Eu–S–Eu at 5.86 to 6.23 Å (160 to 178°), all opposed.", "This is the lowest state found from 57 collinear starts (one more did not converge). The list's distances and energies, per Eu, are from rougher runs with fewer k-points, on the structure relaxed from parallel spins. With the full k-points, and relaxed only where that promised a gain, this state lies 2.2 meV per Eu below parallel spins. Relaxing this order promised next to no gain, so its structure is the one to which the parallel start relaxed. The order that is lowest in the list ends 1.0 meV per Eu above this one. The list leaves out further states, from −1.4 up.", "r²SCAN puts europium's filled 4f states too high, which often closes a gap, and then makes its magnetic order and spin polarisation unreliable. In that functional the crystal's electrons nearly fill whole bands, so the real one may well be a semiconductor.", "Spin–orbit coupling takes the ground state's density of states at the Fermi level from 0.81 to 1.45 per eV per atom. So large a change may come from a sharp peak, and is then unreliable."]}}